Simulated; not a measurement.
{"material": "GeH on HfS₂", "family": "stacked monolayers of unlike semiconductors", "design": {"first": "HfS2", "second": "GeH"}, "what": "The band offsets of one monolayer on another. The barrier for an electron is the second sheet's conduction edge less the first's, and for a hole the first's valence edge less the second's. Where a sheet's two faces are of different elements, the one named last faces the other sheet. A polar sheet's free structure may be given either way up. No sheet's stability was tested. Structures are Cartesian, in Å.", "method": "Each free sheet is relaxed in r²SCAN+rVV10 within its structure type, after a rough relaxation in PBEsol. Its band edges against the vacuum are HSE06's, with r²SCAN's shift by spin–orbit coupling. A slightly strained common cell, relaxed in r²SCAN+rVV10, adds the dipole that joining makes. It stands for a twisted or incommensurate stack, on which the spacing and binding depend. The sheets' mixing of states and screening of each other are left out, as are excitons, and an alloy is one ordered cell. All is in VASP, without spin polarisation.", "check_against_measurements": {"summary": "No barrier for electrons was scored against a measurement in this family. Five between dichalcogenides of Mo, W or Pt were missed by 0.07 eV on average (Baranowski 2017, Li 2021, Catanzaro 2023, Zhao 2024, Zhang 2025). The one that was found for another sheet, from MoS₂ into BN, is converted from two measurements for holes that disagree (Xing 2020, Huberich 2026), and the calculation is 1.3 eV under their mean. The barrier for holes failed its check, mostly through doubtful measurements that it missed by up to 2.8 eV, as from WSe₂ into SnS₂ (Zribi 2019). It was 0.4 to 0.5 eV too small into BN from three dichalcogenides (Ulstrup 2019, Sushko 2020, Magorrian 2022), and 0.4 too large from MoSe₂ into PbI₂ (Xiao 2020). From WS₂ into GaS it is 0.97 eV, against 0.58 for stoichiometric GaS and 0.92 for a sulphur-poor film (Lu 2021). The least change below is a guess from those misses. No binding energy was checked.", "properties": {"barrier for electrons": {"bar": "unchecked", "least_change_taken_as_resolved": "0.6 eV"}}, "failed": {"barrier for holes": "an error in a change of 1.12 eV, against a bar of 0.35 and 1.07 for predicting no change, mostly through three doubtful measurements among nine"}}, "caution": "Some of these results are doubtful; see the notes after them.", "first": {"name": "HfS2", "formula": "HfS2", "structure_type": "octahedra, like CdI₂", "edges_against_the_facing_vacuum_eV": {"r2SCAN": {"valence": -6.692, "conduction": -5.065}, "HSE06": {"valence": -6.999, "conduction": -4.911}, "HSE06_with_spin_orbit_shift": {"valence": -6.925, "conduction": -4.918}}, "edges_in_this_cell's_zone": ["Γ", "M"], "gap_eV": 2.007, "least_direct_gap_eV": 2.883, "vacuum_rise_from_far_to_facing_side_eV": 0.0, "before_relaxing": {"symbols": ["S", "Hf", "S"], "cell": [[3.6465, 0.0, 0.0], [-1.82325, 3.157962, 0.0], [0.0, 0.0, 16.877623]], "positions": [[-0.0, 2.105308, 7.0], [0.0, 0.0, 8.438812], [1.82325, 1.052654, 9.877623]]}, "relaxed": {"symbols": ["S", "Hf", "S"], "cell": [[3.628752, 0.0, 0.0], [-1.814376, 3.142591, 0.0], [0.0, 0.0, 16.875097]], "positions": [[-0.0, 2.095061, 7.0], [-0.0, 0.0, 8.437548], [1.814376, 1.04753, 9.875097]]}}, "second": {"name": "GeH", "formula": "GeH", "structure_type": "a honeycomb capped on both sides", "edges_against_the_facing_vacuum_eV": {"r2SCAN": {"valence": -5.007, "conduction": -3.434}, "HSE06": {"valence": -5.224, "conduction": -3.176}, "HSE06_with_spin_orbit_shift": {"valence": -5.13, "conduction": -3.178}}, "edges_in_this_cell's_zone": ["Γ", "Γ"], "gap_eV": 1.952, "least_direct_gap_eV": 1.952, "vacuum_rise_from_far_to_facing_side_eV": -0.0, "before_relaxing": {"symbols": ["H", "Ge", "Ge", "H"], "cell": [[4.008, 0.0, 0.0], [-2.004, 3.47103, 0.0], [0.0, 0.0, 17.656641]], "positions": [[0.0, 0.0, 7.0], [0.0, 0.0, 8.51], [-0.0, 2.31402, 9.146641], [-0.0, 2.31402, 10.656641]]}, "relaxed": {"symbols": ["H", "Ge", "Ge", "H"], "cell": [[3.999243, 0.0, 0.0], [-1.999622, 3.463446, 0.0], [0.0, 0.0, 17.814581]], "positions": [[0.0, 0.0, 7.0], [0.0, 0.0, 8.537005], [0.0, 2.308964, 9.277576], [0.0, 2.308964, 10.814581]]}}, "alignment": "type II, with electrons in HfS₂ and holes in GeH, 0.30 eV apart", "barriers_from_first_into_second_eV": {"electron": 1.649, "hole": -1.704}, "stack": {"principal_strains": [[-0.0139, -0.0139], [0.0145, 0.0145]], "spacing_A": 2.576, "rigid_binding_meV_per_A2": 8.93, "rise_of_second_sheet_by_the_dipole_eV": -0.091, "before_relaxing": {"symbols": ["S", "Hf", "S", "S", "Hf", "S", "S", "Hf", "S", "S", "Hf", "S", "S", "Hf", "S", "S", "Hf", "S", "S", "Hf", "S", "S", "Hf", "S", "S", "Hf", "S", "H", "Ge", "Ge", "H", "H", "Ge", "Ge", "H", "H", "Ge", "Ge", "H", "H", "Ge", "Ge", "H", "H", "Ge", "Ge", "H", "H", "Ge", "Ge", "H", "H", "Ge", "Ge", "H"], "cell": [[10.734714, 0.0, 0.0], [-5.367357, 9.296535, 0.0], [0.0, 0.0, 23.470678]], "positions": [[-0.0, 2.065897, 7.0], [0.0, 0.0, 8.437548], [1.789119, 1.032948, 9.875097], [-1.789119, 5.164742, 7.0], [-1.789119, 3.098845, 8.437548], [-0.0, 4.131793, 9.875097], [-3.578238, 8.263587, 7.0], [-3.578238, 6.19769, 8.437548], [-1.789119, 7.230638, 9.875097], [3.578238, 2.065897, 7.0], [3.578238, 0.0, 8.437548], [5.367357, 1.032948, 9.875097], [1.789119, 5.164742, 7.0], [1.789119, 3.098845, 8.437548], [3.578238, 4.131793, 9.875097], [-0.0, 8.263587, 7.0], [-0.0, 6.19769, 8.437548], [1.789119, 7.230638, 9.875097], [7.156476, 2.065897, 7.0], [7.156476, 0.0, 8.437548], [8.945595, 1.032948, 9.875097], [5.367357, 5.164742, 7.0], [5.367357, 3.098845, 8.437548], [7.156476, 4.131793, 9.875097], [3.578238, 8.263587, 7.0], [3.578238, 6.19769, 8.437548], [5.367357, 7.230638, 9.875097], [7.977653, 2.826153, 16.470678], [7.977653, 2.826153, 14.933673], [6.444122, 1.055385, 14.193102], [6.444122, 1.055385, 12.656097], [4.910592, 5.482306, 16.470678], [4.910592, 5.482306, 14.933673], [3.377061, 3.711537, 14.193102], [3.377061, 3.711537, 12.656097], [4.143826, 1.498076, 16.470678], [4.143826, 1.498076, 14.933673], [-2.757061, 9.023843, 14.193102], [-2.757061, 9.023843, 12.656097], [1.84353, 8.138459, 16.470678], [1.84353, 8.138459, 14.933673], [0.31, 6.36769, 14.193102], [0.31, 6.36769, 12.656097], [1.076765, 4.154229, 16.470678], [1.076765, 4.154229, 14.933673], [-0.456766, 2.383461, 14.193102], [-0.456766, 2.383461, 12.656097], [0.31, 0.17, 16.470678], [0.31, 0.17, 14.933673], [4.143826, 7.695767, 14.193102], [4.143826, 7.695767, 12.656097], [-1.990296, 6.810382, 16.470678], [-1.990296, 6.810382, 14.933673], [7.210887, 5.039614, 14.193102], [7.210887, 5.039614, 12.656097]]}, "relaxed": {"symbols": ["S", "Hf", "S", "S", "Hf", "S", "S", "Hf", "S", "S", "Hf", "S", "S", "Hf", "S", "S", "Hf", "S", "S", "Hf", "S", "S", "Hf", "S", "S", "Hf", "S", "H", "Ge", "Ge", "H", "H", "Ge", "Ge", "H", "H", "Ge", "Ge", "H", "H", "Ge", "Ge", "H", "H", "Ge", "Ge", "H", "H", "Ge", "Ge", "H", "H", "Ge", "Ge", "H"], "cell": [[10.734714, 0.0, 0.0], [-5.367357, 9.296535, 0.0], [0.0, 0.0, 23.30058]], "positions": [[-0.001259, 2.066541, 7.001452], [-0.000567, 0.000694, 8.463305], [1.786029, 1.036371, 9.924646], [-1.787352, 5.165449, 7.003168], [-1.788696, 3.098449, 8.462727], [0.000301, 4.132828, 9.927399], [-3.578139, 8.264246, 7.00187], [-3.577981, 6.197875, 8.460621], [-1.79011, 7.230226, 9.928421], [3.576251, 2.065282, 7.000257], [3.576749, -0.000101, 8.461601], [5.362277, 1.036438, 9.918055], [1.786642, 5.166933, 7.002454], [1.788039, 3.09925, 8.460748], [3.581779, 4.133447, 9.909567], [-0.000694, 8.262338, 7.003568], [-0.000119, 6.198371, 8.462833], [1.791423, 7.232645, 9.92681], [7.157382, 2.064748, 7.000453], [7.156171, 0.000725, 8.462409], [8.944905, 1.031668, 9.927704], [5.367978, 5.166369, 7.0], [5.367153, 3.098645, 8.456288], [7.153088, 4.126024, 9.915322], [3.577755, 8.264919, 7.001569], [3.578132, 6.199651, 8.460132], [5.371451, 7.230739, 9.921744], [7.978295, 2.827057, 16.299799], [7.979993, 2.826019, 14.759936], [6.44605, 1.053742, 14.036989], [6.448323, 1.056335, 12.499206], [4.910168, 5.483398, 16.300136], [4.912127, 5.481785, 14.760391], [3.376292, 3.708243, 14.041781], [3.375178, 3.708474, 12.50487], [4.144192, 1.497158, 16.300254], [4.146402, 1.496413, 14.760502], [-2.756544, 9.021121, 14.034377], [-2.756723, 9.021996, 12.495933], [1.842725, 8.138361, 16.300133], [1.84509, 8.137375, 14.760314], [0.309251, 6.365716, 14.033714], [0.308162, 6.367284, 12.495301], [1.075591, 4.154841, 16.30017], [1.078286, 4.153421, 14.760338], [-0.456363, 2.381476, 14.033266], [-0.456048, 2.382877, 12.494211], [0.310001, 0.170299, 16.29933], [0.312146, 0.169022, 14.759223], [4.141916, 7.694975, 14.035182], [4.139416, 7.697945, 12.496729], [-1.98973, 6.811218, 16.30058], [-1.987936, 6.809812, 14.760878], [7.210854, 5.040344, 14.038464], [7.210858, 5.044747, 12.501068]]}}, "notes_on_the_results": {"warnings": ["Whatever its alignment is said to be, the junction has next to no gap, by HSE06's or r²SCAN's edges or at the k-points of the strained stack. Electrons can then cross between the sheets, which the stack's coarse k-mesh counts badly, so the dipole, the barriers and the type of alignment are unreliable."]}, "run_times": ["r²SCAN+rVV10 relaxation of a free sheet in VASP, on 9×9 k-points (3 atoms): 265 s on 16 vCPUs (Intel Xeon).", "r²SCAN and HSE06 bands of a free sheet in VASP, on 18×18 k-points (3 atoms): 206 s on 16 vCPUs (Intel Xeon).", "r²SCAN bands of a free sheet with spin–orbit coupling in VASP, on 36×36 k-points (3 atoms): 525 s on 16 vCPUs (AMD EPYC).", "r²SCAN+rVV10 relaxation of a free sheet in VASP, on 8×8 k-points (4 atoms): 182 s on 16 vCPUs (Intel Xeon).", "r²SCAN and HSE06 bands of a free sheet in VASP, on 12×12 k-points (4 atoms): 106 s on 16 vCPUs (AMD EPYC).", "r²SCAN bands of a free sheet with spin–orbit coupling in VASP, on 24×24 k-points (4 atoms): 219 s on 16 vCPUs (AMD EPYC).", "r²SCAN+rVV10 search for the stack's spacing in VASP, on 2×2 k-points (55 atoms): 3,839 s on 16 vCPUs (Intel Xeon).", "r²SCAN+rVV10 relaxation of the stack in VASP, on 2×2 k-points (55 atoms): 2,141 s on 16 vCPUs (Intel Xeon).", "r²SCAN+rVV10 energy and dipole of the stack in VASP, on 2×2 k-points (55 atoms): 4,422 s on 16 vCPUs (AMD EPYC).", "r²SCAN+rVV10 energy and dipole of the stack's lower sheet in VASP, on 2×2 k-points (27 atoms): 583 s on 16 vCPUs (AMD EPYC).", "r²SCAN+rVV10 energy and dipole of the stack's upper sheet in VASP, on 2×2 k-points (28 atoms): 405 s on 16 vCPUs (Intel Xeon)."]}